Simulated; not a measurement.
{"film": "amorphous InGaZnO₄ (cooled at 3 K/ps)", "defect": "an oxygen vacancy", "method": "Plane-wave PAW DFT in VASP 6.6.1, with the potentials In_d, Ga_d_GW, Zn, O and H, at 450 eV, in a periodic amorphous cell of about 72 metal atoms, made self-consistent at the one k-point (¼, ¼, ¼). Each run begins with a rough one in PBEsol, which in a charged cell gives a BRMIX warning, as it starts from neutral atoms. Every run is a single point at a structure that r²SCAN relaxed in our DFT code, in a cell that a learned potential had quenched. A defect's structure is a minimum from a search about one site. It needn't be the lowest there, nor its charge the stable one. The cell has one defect for about 100 O, and a uniform background cancels any charge. Its O are matched to the perfect film's by the least movement, which also names any vacant site, and a distance from the defect is from the nearest of that site and its H. r²SCAN and LAK are meta-GGAs, and HSE06 is a screened hybrid. A shift is a core electron's binding energy, as XPS sees it, less its element's mean in the perfect cell. An initial-state shift has no hole, and is that of the depth of r²SCAN's 1s level, for the metals too. A shift with the hole comes from the cost in total energy of taking an electron from one atom's O 1s, In 3d, Ga 2p or Zn 2p shell and out of the cell, while the valence electrons relax, without spin, and the atoms and the other core electrons are held. That cost less the 1s level's depth is set against its mean over eight O, or two atoms of that metal, drawn at random from the perfect cell, and the difference is added to the initial-state shift. A defect's cell is aligned with the perfect one on the levels of the half of the atoms that lie furthest from the defect. The atoms described are any hydroxyl's O, the nearest metal to any H on metal and, where electrons are trapped, the nearby metal or pair of metals whose spheres gain most s electrons in r²SCAN. Beside an H, those must also match the metals that hold the electrons in our DFT code. If that leaves no O or no metal, the most changed one is added, which is that within 4 Å whose 1s level the defect moves most, up or down. In, Ga and Zn count as bonded to O within 2.65, 2.35 and 2.5 Å, and to H within 2.45, 2.2 and 2.25, and H to O within 1.3.", "film's_making": "The film is modelled by 8 cubic, periodic and stoichiometric cells of 168 atoms, with no surface and no hydrogen of their own. A learned potential cooled each from a melt, at 3 K/ps from 1,900 to 700 K, at no pressure. r²SCAN relaxed the cells to zero pressure, though a cube keeps a shear stress of about 1 GPa, and aged them: it put a vacancy (neutral, and +2) or a proton at each O, or a hydride beside each metal atom, relaxed, undid that and relaxed again, and kept any form that was over 0.04 eV lower with no O–O or metal–metal bond. A wider search can still find lower ones. A sputtered or ALD film isn't made so, and its structure may differ.", "known_errors": "An initial-state shift can have the wrong sign beside a defect: in our first 450 or so defects, r²SCAN's hole added 0.4 to 1.0 eV at a hydroxyl, and took 0.3 to 1.0 eV from a metal with trapped electrons, 0.2 ± 0.1 from a hydride's metal and 0.1 ± 0.2 from an O beside a vacancy. Beside a charged defect that was alone, with no free carriers, the shifts would be roughly 0.2 eV higher for each positive charge and lower for each negative one, which can be 100% of them, and that isn't added. The few drawn atoms leave the zero of the shifts with a hole unsure by about 0.04 eV, or 8% of a shift of 0.5 eV. In five defects' cells, a cutoff of 600 eV or four k-points moved r²SCAN's shifts by at most 0.01 eV, or 2% of their mean size. Between gases, such shifts were within about 5% of those of PySCF with all electrons, though each metal had only two or three gases. No larger cell was tried, and no second code has repeated a film.", "lab_check": "Against hydroxyls' measured O 1s shifts in eight crystalline hydroxides and oxyhydroxides, r²SCAN's were 14% (0.16 eV) off on average, mostly too small, which passes our bar of 25%. LAK's and HSE06's were 12% off. In amorphous InGaZnO₄, ZnGa₂O₄ and ZnAl₂O₄, seven separations of O 1s from a metal's line, less the same in that metal's own oxide, were 92% (0.23 eV) off in r²SCAN, which misses that bar, though the sources themselves scatter by 0.1 to 0.3 eV. The shifts of metal–metal bonds in GaSe and InSe had the right sign and were 33% too small, but are too few for a test. No shift at a vacancy or a hydride was checked.", "series": "XPS shifts: oxygen vacancies in amorphous InGaZnO₄ (cooled at 3 K/ps)", "cell": {"name": "cell 3, site 85, from a later search", "atoms_with_no_defect": "In24 Ga24 Zn24 O96", "side_Å": 12.85, "film's_density_g/cm³": 5.88}, "charge": "+2", "metals_about_the_vacant_site_in_the_perfect_film": "Ga2Zn2", "atoms_within_4_Å_of_the_defect_or_described_below,_by_their_numbers_in_this_cell,_xyz_in_Å": "the vacant site: 0.00 0.00 0.00; O 101: 0.47 1.11 1.64; Ga 46: 1.49 1.45 0.18; Zn 64: -0.54 0.13 -2.09; O 118: 1.19 1.05 -1.58; Zn 52: -0.17 -2.28 -0.28; Ga 42: 0.28 -0.58 2.35; O 159: 0.90 -1.98 1.31; O 109: -1.61 -1.41 -1.39; O 100: -1.56 -0.48 2.36; O 89: 3.07 0.47 0.27; O 95: 1.51 -2.40 -1.31; O 150: -1.20 2.00 -2.29; In 6: -1.74 1.61 2.46; O 119: -1.91 2.82 0.85; O 82: 1.32 3.26 -0.07; In 13: 2.95 -1.99 0.17; O 115: -3.62 0.46 -0.14; O 104: 0.48 -0.54 -3.60; Ga 47: -3.40 -1.19 -0.90; In 16: -2.82 2.32 -0.93; In 3: 0.73 3.13 -2.25; Zn 69: 2.26 0.71 -3.21", "atoms": [{"line": "O 1s of atom 118", "is": "the most changed O within 4 Å", "neighbours_(and_how_many_O_each_metal_has)": "Ga at 1.83 Å (4 O), Zn at 1.98 Å (5 O), Zn at 2.02 Å (4 O), In at 2.24 Å (6 O)", "from_the_defect_Å": 2.24, "in_the_perfect_film": "Ga at 1.86 Å (5 O), Zn at 1.88 Å (5 O), In at 2.10 Å (6 O), Zn at 2.15 Å (5 O)", "moved_from_there_Å": 0.51, "initial-state_shift_in_r²SCAN_eV": 0.03, "of_which_the_change_from_the_perfect_film_eV": 0.94, "shift_with_the_hole_eV": {"r²SCAN": 0.01, "LAK": -0.03, "HSE06": 0.0}}, {"line": "Zn 2p of atom 64", "is": "the most changed metal within 4 Å", "neighbours": "O at 1.94, 1.99, 2.00 and 2.02 Å; nearest metal Zn at 3.04 Å", "from_the_defect_Å": 2.17, "in_the_perfect_film": "O at 1.92, 1.98, 2.04, 2.15 and 2.38 Å; nearest metal Zn at 2.78 Å", "moved_from_there_Å": 0.33, "initial-state_shift_in_r²SCAN_eV": 0.29, "of_which_the_change_from_the_perfect_film_eV": 0.7, "shift_with_the_hole_eV": {"r²SCAN": 0.22, "LAK": 0.2, "HSE06": 0.24}}], "other_atoms_within_4_Å": {"columns": "the atom (and its neighbours), its distance from the defect in Å, its initial-state shift in r²SCAN, and the change in that from the perfect film, in eV", "rows": ["O 101 (InGa2, was Ga2Zn) 2.04 0.01 0.32", "Ga 46 (4 O, was 5 O) 2.09 -0.08 0.53", "Zn 52 (4 O, was 5 O) 2.31 0.38 0.65", "Ga 42 (4 O, was 5 O) 2.43 -0.14 0.18", "O 159 (InGaZn2) 2.54 0.74 0.65", "O 109 (InGaZn2) 2.55 0.86 0.80", "O 100 (In2Ga) 2.87 0.05 0.13", "O 89 (In2GaZn) 3.12 0.63 0.32", "O 95 (InGaZn) 3.12 0.05 0.31", "O 150 (In2Zn2) 3.27 -0.08 0.17", "In 6 (5 O, was 4 O) 3.42 0.06 -0.11", "O 119 (In2Zn) 3.51 -0.15 -0.18", "O 82 (InGa2) 3.52 0.07 0.40", "In 13 (6 O) 3.57 0.41 0.17", "O 115 (InGa2) 3.65 0.30 0.00", "O 104 (InZn3) 3.67 -0.23 0.23", "Ga 47 (4 O) 3.71 0.39 0.25", "In 16 (5 O) 3.77 -0.12 -0.08", "In 3 (6 O) 3.93 0.07 0.46", "Zn 69 (5 O) 3.99 0.13 0.28"]}, "initial-state_shifts_in_r²SCAN_of_the_cell's_95_O": {"mean_change_from_the_perfect_film_of_the_12_within_4_Å_eV": 0.34, "greatest_eV": {"here": 1.14, "at_the_same_sites_in_the_perfect_film": 1.07}, "number_over_+0.8_eV": {"here": 4, "at_the_same_sites_in_the_perfect_film": 1}}, "rough_addition_to_the_shifts_beside_the_defect_if_it_were_alone,_with_no_background_or_free_carriers,_as_a_point_charge_in_the_film's_calculated_static_permittivity_eV": 0.41, "mean_seconds_for_one_hole_on_16_vCPUs,_with_the_last_two_starting_from_r²SCAN's_orbitals": {"the start in PBEsol": 296, "r²SCAN": 477, "LAK": 501, "HSE06": 3010}, "run_times": ["r²SCAN ground state, with core levels and field gradients, in VASP, 2 runs (167 to 168 atoms): 783 to 847 s each on 16 vCPUs (AMD EPYC).", "single points with a core hole in r²SCAN, then LAK, then HSE06, in VASP, 2 runs (167 atoms): 3,735 to 4,836 s each on 16 vCPUs (AMD EPYC, Intel Xeon).", "LAK ground state, with core levels and field gradients, in VASP (167 atoms): 721 s on 16 vCPUs (Intel Xeon).", "HSE06 ground state, with core levels and field gradients, in VASP (167 atoms): 3,627 s on 16 vCPUs (AMD EPYC)."]}